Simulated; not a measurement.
{"formula": "Y2MoO5", "space_group": "Pnma", "property": "band gap", "method": {"name": "HSE06, without phonons or spin–orbit coupling", "program": "dft", "known_error": "In our one test on a magnet of a 4d or 5d metal HSE06's gap was about 2 eV wider than the measured one, and in 44 magnetic insulators of 3d metals it missed by 0.7 eV on average."}, "notes": ["Those differ slightly, which adds to the error of any difference between the runs, and can by itself fail a check.", "HSE06's band edges were sought on its k-mesh, at points where the ground state's bands lie at or near their edges, and where its own levels pointed to a narrower gap. So a place that symmetry doesn't fix is usually taken from those bands, and is only rough.", "An atomic sphere holds only a third to three quarters of a 4d or 5d ion's spin.", "Coordinates of k are in the reciprocal axes of the conventional cell.", "The remaining notes are on the crystal's structure and ground state.", "The gap in r²SCAN+U may be too narrow, but a U on Mo or W can also open a gap in a crystal that is really a metal.", "r²SCAN+U can choose the wrong magnetic order, or give one to a crystal that really has none."], "caution": "Some of these results are doubtful; see the notes after them.", "values": {"band_gap_eV": 2.29, "gap_type": "direct", "valence_top_at": "near k = (0.17, 0, 0)", "conduction_bottom_at": "near k = (0.17, 0, 0)", "least_direct_gap_eV": 2.29, "sizes_of_the_largest_moments_within_atomic_spheres_μB": {"Mo": 1.17}}, "structure": {"cell": {"a": 9.566, "b": 6.512, "c": 5.84}, "sites": [["Y", "8d", 0.1735, 0.001, 0.0286], ["Mo", "4c", 0.4994, 0.25, 0.9444], ["O", "4c", 0.0037, 0.25, 0.9309], ["O", "4c", 0.1832, 0.25, 0.3392], ["O", "4c", 0.2918, 0.25, 0.8188], ["O", "8d", 0.0901, 0.5306, 0.6562]], "relaxed_in": "r²SCAN+U (U = 2.7 eV on Mo)", "starting_structure": "a calculated one from the Alexandria database"}, "ground_state": {"method": "r²SCAN+U", "program": "dft", "energy_above_hull_meV_per_atom": 33, "band_gap_eV": 2.01, "magnetic_order": "ferromagnetic", "kind_of_order_is_decided_in_this_method": false}, "notes_on_the_results": {"notes": ["Both edges belong to the majority spin.", "The conduction bands are as low at Γ, to within 0.01 eV.", "HSE06 can hold up moments and open a false gap in a compound of a 4d or 5d metal that is really a metal, as many ruthenates and molybdates are.", "The remaining notes are on the crystal's structure and ground state.", "The magnetic order is undecided, since the lowest states are too close to rank with confidence.", "The gap depends on the order: in r²SCAN+U and on the same k-points, another state, with opposed spins and no net moment, has a gap that is 0.46 eV wider.", "A U works against bonds between atoms of Mo or W, and favours moments in their place: in our tests with r²SCAN, it removed the pairs of MoO₂'s measured structure, and took the real La₂Mo₂O₇ from 9 to 67 meV per atom above the hull. Here such atoms have moments and lie near enough to bond, so those moments, the structure and any gap may be false, and the crystal may seem more stable than it is."]}, "run_times": {"this_property": ["HSE06 single point with band energies (32 atoms, 24 k-points, bands at 7 k-points, spin-polarised): 96 s on 16 vCPUs (AMD EPYC).", "PBEsol+U single point, 2 runs (32 atoms, 8 k-points, spin-polarised): 15 to 17 s each on 4 vCPUs (AMD EPYC).", "PBEsol+U search for the lowest filling of the orbitals (32 atoms, 8 k-points, spin-polarised, light settings): 68 s on 4 vCPUs (AMD EPYC).", "HSE06 single point with band energies (32 atoms, 24 k-points, bands at 7 k-points, spin-polarised): 8.5 min on 16 vCPUs (AMD EPYC).", "Together these used 2.8 vCPU-hours."]}}